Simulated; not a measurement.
{"formula": "BeCN2", "space_group": "I-42d", "property": "point defect", "of": {"defect": "S on N's site"}, "method": {"name": "r²SCAN supercell at one k-point, searched from several starting structures in PBEsol, corrected for its size, and set against HSE06's band edges", "program": "VASP 6.6.1, with our DFT code for the band edges and the permittivity, and pydefect 0.10.1 for the correction", "known_error": "Twenty donors' levels were 0.15 eV from measured ones on average, but the seven deeper than 0.1 eV were 0.4 off and the worst 1.4; formation energies were 0.5 eV off for Schottky and Frenkel pairs, nearly all in halides, and a like calculation of neutral oxygen vacancies was 0.8 eV off."}, "notes": ["Charges from +1 to −3 were calculated, in a supercell of 128 atoms whose images lie 10.9 Å apart. There, at one mean-value k-point, away from Γ, VASP relaxed 14 defect structures with PBEsol, and then, with r²SCAN, the best at each charge that the defect held. A relaxation stops, often at its first step in the second functional, once it is predicted to gain under 4 meV more in the first or 8 meV in the second, and that gain is counted. One that runs out of steps may have up to 50 meV left. The size correction (after Kumagai and Oba) uses a static permittivity of 5.3 to 9.0 by axis.", "The remaining notes are on the crystal's structure and ground state.", "The gap in r²SCAN is typically 20 to 30% too narrow, by our tests."], "caution": "Some of these results are doubtful; see the notes after them.", "structure": {"cell": {"a": 7.723, "c": 5.052}, "sites": [["Be", "8d", 0.0525, 0.25, 0.125], ["C", "8d", 0.5625, 0.25, 0.125], ["N", "16e", 0.0708, 0.6977, 0.3977]], "relaxed_in": "r²SCAN", "starting_structure": "a guess, made by putting other elements into another crystal's structure, and relaxing or resizing it with learned potentials"}, "values": {"host_band_gap_eV": 5.8, "stable_charges": [1, -1, -2, -3], "transition_levels": [{"charges": "+1/-1", "above_valence_band_eV": 2.92, "below_conduction_band_eV": 2.88}, {"charges": "-1/-2", "above_valence_band_eV": 5.03, "below_conduction_band_eV": 0.78}, {"charges": "-2/-3", "above_valence_band_eV": 5.2, "below_conduction_band_eV": 0.61}], "formation_energy_with_fermi_level_at_valence_band_top_eV": {"+1": 0.46, "0": 3.88, "-1": 6.3, "-2": 11.33, "-3": 16.52}, "formation_energy_with_fermi_level_in_mid_gap_eV": 3.36, "growth_for_these_energies": {"chemical_potentials_from_elements_at_0_K_eV": {"S": -0.47, "N": -0.08}, "in_equilibrium_with": ["elemental C", "solid Be₃N₂ from the Materials Project", "solid BeS from the Materials Project"]}, "unpaired_electrons": {"+1": 0, "-1": 0, "-2": 1, "-3": 0}, "capture_of_a_carrier": {"charge_before": 0, "captures": "electron", "zero_phonon_line_eV": 3.38, "relaxation_energy_eV": 2.9, "mean_phonon_energy_meV": 53, "huang_rhys_factor": 54.4, "classical_barrier_to_nonradiative_capture_eV": 0.02, "emission_peak_if_radiative_eV": null, "emission_width_at_300_K_eV": null}}, "ground_state": {"method": "r²SCAN", "program": "our DFT code", "energy_above_hull_meV_per_atom": 61, "magnetic_order": "none"}, "notes_on_the_results": {"notes": ["Aligned by the mean electrostatic potential, HSE06's valence-band top lies 0.56 eV below r²SCAN's, and its conduction-band bottom 0.34 eV above r²SCAN's, whose gap is 4.90 eV with the supercell's settings. Unless it is said below, a deep level stays put while those edges move, so its depth changes by that edge's shift.", "The level (+1/−1) takes more than one electron at once (negative U), and there the charge 0 lies 0.50 eV higher.", "At a charge of +1, it has 1 C at 1.56 Å, where N had 1 C at 1.22 Å. At a charge of −1, it has 1 C at 1.76 Å and 2 Be at 2.04 to 2.10 Å, where N had 1 C at 1.22 Å and 2 Be at 1.72 to 1.78 Å, and 2 C atoms have moved 0.7 to 0.9 Å off their sites. At a charge of −2, with one unpaired electron and 55% of the atoms' spin on one N and one C, it has 1 C at 1.76 Å and 2 Be at 2.02 to 2.05 Å, where N had 1 C at 1.22 Å and 2 Be at 1.72 to 1.78 Å, and 2 C atoms have moved 0.7 to 1.0 Å off their sites. At a charge of −3, it has 1 C at 1.87 Å and 2 Be at 2.02 Å, where N had 1 C at 1.22 Å and 2 Be at 1.72 to 1.78 Å, and one C atom has moved 1.1 Å away from the defect's site.", "By these energies the crystal can't form from N₂ at 1000 K and 1 bar (−1.03 eV for N), so the growth that needs the least of that gas is taken, whether or not it is the best.", "At a charge of 0 the defect can capture an electron from the conduction-band bottom, which frees 3.38 eV. The atoms then move, by 6.2 amu^½ Å in mass-weighted distance, and give 2.90 eV to phonons, so the emission peaks at 0.49 eV. Of that relaxation, 0.24 eV is the correction for the cell's size, mostly for the ions' polarisation beyond it. The motion and its forces are only those within the cell. By the forces that set off that motion, the phonons' mean energy is 53 meV, and so the Huang–Rhys factor is 54. That makes the band 0.92 eV wide at half its height in the cold, and 1.05 eV at 300 K. The two states' parabolas cross 0.02 eV up, which is the classical barrier to capture without light. Any error in HSE06's gap passes into these energies. This capture is at the level (0/−1), 2.42 eV above the valence-band top and 3.38 eV below the conduction-band bottom. That isn't among the levels above, since the state at a charge of 0 misses being stable by 0.50 eV where it comes nearest. In that state, with one unpaired electron and 49% of the atoms' spin on one C, it has 1 C at 1.67 Å and 2 Be at 2.07 to 2.11 Å, where N had 1 C at 1.22 Å and 2 Be at 1.72 to 1.78 Å, and lies 0.4 Å off the site. Stiff modes rule the phonons' mean energy, so the Huang–Rhys factor is a lower bound. By these energies so much of what the capture frees goes to phonons that it would hardly give light, so its peak and width are only for information. The electron is taken from its band's edge, though by this method it first traps itself in this crystal, by 1.07 eV, which would lower the zero-phonon line by as much. In our tests in GaN, this method's emission peaks were 0.15 to 0.9 eV too low.", "With the Fermi level less than 0.30 eV below the conduction-band bottom its energy is below zero, so it would form until it had pushed the Fermi level back.", "The size correction reaches 2.0 eV, so the energy at a charge of −3 is less sure. By this method, the last electron at a charge of −2 and −3 is bound hardly more deeply, if at all, than one that traps itself in the perfect crystal, which gains 1.07 eV with its self-interaction avoided. So it may belong or pass to the host, and those charges may not be stable. The charge −2 is stable by only 0.08 eV, which is within this method's error, so it may not be stable at all. Only the nearest neighbours are listed, so longer bonds may be left out. HSE06 often makes so wide a gap too narrow, by a few tenths of an eV or, in the widest, by over 2 eV, so levels may lie further from one edge or both than is given, and one just inside the true gap may be missed. The edges' error also passes into the formation energies of charged states, and of those with a shallow or localised carrier.", "The remaining notes are on the crystal's structure and ground state.", "The crystal lies 61 meV per atom above another structure of this formula, one from our own calculations in space group Cmc2_1."]}, "run_times": {"this_property": ["Our DFT code, r²SCAN single point (16 atoms, 81 k-points): 6 s on 4 vCPUs (AMD EPYC).", "Our DFT code, HSE06 single point with band energies (16 atoms, 45 k-points, bands at 3 k-points): 34 s on 16 vCPUs (AMD EPYC).", "Our DFT code, r²SCAN single point with band energies (16 atoms, 6×6×6 k-mesh, bands at 4 k-points): 9 s on 4 vCPUs (AMD EPYC).", "Our DFT code, r²SCAN DFPT Γ-point phonons, permittivity and Born charges with their ground state (16 atoms, 81 k-points, further k-points of its own for the field's response): 21 s on 16 vCPUs (AMD EPYC).", "pydefect, finite-size charge corrections, 17 runs: 2 to 4 s each on 4 vCPUs (AMD EPYC), summing to 45 s.", "Its runs, timed or not, include those on the perfect crystal, and any on an element, but not those behind its hull of competing phases."]}}